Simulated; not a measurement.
{"material": "La₃Sn₇ on Ge(111)", "family": "metallic compounds on silicon and germanium", "design": {"semiconductor": "Ge", "face": "(111)", "contact": "La3Sn7"}, "name": "La₃Sn₇ on Ge(111)", "semiconductor": "Ge", "semiconductor_face": "(111)", "contact": "La3Sn7", "contact_structure": "relaxed from COD 1563210", "contact_space_group": "Cmmm", "spin": "none, so any magnetic order is left out", "terminating_element": null, "segregated_element": null, "method": "Periodic cells of alternating semiconductor and contact, each with two interfaces and its own orientation of the contact, which takes the strain. The learned potential PET-MAD chose each cell's endings and arrangement. Our DFT code then relaxed all but the semiconductor's middle in r²SCAN (PAW, 480 eV). A barrier joins r²SCAN's Fermi level to the bulk's HSE06 band edges through the electrostatic potential in that middle, with spin–orbit coupling in the valence edge. It and the interface energy are means of the cell's two interfaces. The interface energy is against the bulk semiconductor and the strained contact, whose strain energy is the learned potential's, at the chemical potentials given, which are in the middle of any range that is left free, and against the pure element for any added atoms. That with no reservoir has each cell at the potentials that favour it least, of those that the two crystals allow. A relaxation has settled once its forces are under 0.12 eV/Å and the next step promises under 0.03 eV, or once they are under 0.35 eV/Å and two steps have gained under 0.03 eV.", "check_against_measurements": {"summary": "This method failed its comparison with measurements on such contacts. Against published barriers of 12 compound contacts on Si and Ge, half of them sputtered nitrides and most with one reading, it was 0.30 eV off (root mean square). The difference between two contacts was 0.36 eV off, which is worse than the 0.26 eV of predicting none, and had the right sign in only 7 of 18 pairs that differ by 0.2 eV or more. Three of the nitrides, including the worst miss, had an amorphous layer at the interface, which the calculation lacks, but it fails without them too. SiGe and interface energies are unchecked. So these values are this method's, and aren't known to be a real contact's.", "properties": {}}, "known_limit": "In the comparison with measurements, six of the seven contacts on Ge whose electron barriers were calculated under 0.35 eV measure 0.49 to 0.60 eV. So a low calculated electron barrier on Ge, or a high one for holes, is probably not a real contact's.", "notes": ["with one cell, the barrier is that of the arrangement found, and another search could give a different one", "every interface is clean and at 0 K; the search lets the outer 3 to 4 Å of each crystal mix, which for a reactive metal can take up most or all of the contact, as that may be only 11 Å thick", "the search is short and can miss the lowest arrangement, and the barriers have no image lowering or band bending", "the k-mesh is shifted to leave out the zone's centre, so states at a band's very edge aren't sampled; a negative barrier means that the Fermi level lies in the band, and its size is rough", "VASP supplied the band edges' small steps from the k-mesh to the true extrema, and the spin–orbit shift"], "electron_barrier_eV": 0.56, "hole_barrier_eV": 0.09, "hse06_band_gap_eV": 0.65, "interface_energy_J_per_m2": 0.04, "interface_energy_with_no_reservoir_J_per_m2": 0.54, "values_are": "means over the cells", "cells_without_a_result": 0, "barrier_standard_error_eV": 0.14, "barrier_standard_error_is": "from the 0.14 eV by which such a contact's cells usually scatter", "chemical_potentials_against_the_elements_eV": {"Ge": 0.0, "La": -1.26, "Sn": -0.54}, "cells": [{"contact_face": "(010)", "contact_strains_percent": [6.4, 1.7], "area_angstrom2": 69.7, "formula": "Ge80La15Sn27", "electron_barrier_eV": 0.56, "hole_barrier_eV": 0.09, "interface_energy_J_per_m2": 0.04, "k_mesh": [4, 4, 1], "largest_force_eV_per_angstrom": 0.048, "relaxation_settled": true, "thickest_mixed_layer_angstrom": 0.0, "contact_atoms": 42, "contact_atoms_over_3.6_angstrom_from_the_semiconductors": 30, "structure_from_the_learned_potential": {"lattice_angstrom": [[0.0, 6.951, 0.0], [-10.033, -3.476, 0.0], [3.54, 2.26, 44.356]], "species": ["La", "La", "La", "Sn", "Sn", "Sn", "Sn", "Sn", "Sn", "La", "La", "La", "Ge", "Ge", "Ge", "Ge", "Ge", "Ge", "Ge", "Ge", "Ge", "Ge", "Ge", "Ge", "Ge", "Ge", "Ge", "Ge", "Ge", "Ge", "Ge", "Ge", "Ge", "Ge", "Ge", "Ge", "Ge", "Ge", "Ge", "Ge", "Ge", "Ge", "Ge", "Ge", "Ge", "Ge", "Ge", "Ge", "Ge", "Ge", "Ge", "Ge", "Ge", "Ge", "Ge", "Ge", "Ge", "Ge", "Ge", "Ge", "Ge", "Ge", "Ge", "Ge", "Ge", "Ge", "Ge", "Ge", "Ge", "Ge", "Ge", "Ge", "Ge", "Ge", "Ge", "Ge", "Ge", "Ge", "Ge", "Ge", "Ge", "Ge", "Ge", "Ge", "Ge", "Ge", "Ge", "Ge", "Ge", "Ge", "Ge", "Ge", "La", "La", "La", "Sn", "Sn", "Sn", "Sn", "Sn", "Sn", "La", "La", "La", "Sn", "Sn", "Sn", "Sn", "Sn", "Sn", "La", "La", "La", "Sn", "Sn", "Sn", "Sn", "Sn", "Sn", "Sn", "Sn", "Sn"], "cartesian_positions_angstrom": [[-1.164, 5.796, -17.631], [-4.471, 2.38, -17.595], [-7.734, -1.155, -17.512], [-7.822, 2.302, -17.034], [-1.09, 2.305, -17.001], [-4.455, -1.077, -16.754], [-9.422, 0.497, -15.028], [-2.754, 0.612, -14.997], [-6.122, 4.384, -14.757], [-9.579, -3.119, -14.28], [-2.669, 3.952, -14.257], [-6.062, 0.994, -14.058], [-0.054, 2.398, -12.072], [-1.915, 5.862, -12.028], [-5.979, -1.302, -12.026], [-8.017, 2.343, -11.997], [-4.013, 2.321, -11.974], [-8.024, -0.017, -11.175], [-3.971, -0.019, -11.14], [-10.007, -3.413, -11.039], [-1.996, 3.52, -11.04], [-6.011, 3.41, -11.001], [-8.002, -0.001, -8.685], [-4.026, -0.004, -8.663], [-2.006, 3.479, -8.594], [-10.022, 3.484, -8.591], [-6.02, 3.469, -8.565], [-10.006, 1.147, -7.799], [-2.023, 1.148, -7.794], [-6.018, 1.146, -7.785], [-8.018, -2.296, -7.782], [-4.013, 4.647, -7.782], [-8.027, -2.317, -5.325], [-4.013, 4.634, -5.325], [-6.02, 1.158, -5.325], [0.0, 4.634, -5.325], [-2.007, 1.158, -5.325], [-6.02, -1.158, -4.506], [-2.007, 5.793, -4.506], [-4.013, 2.317, -4.506], [-8.027, 2.317, -4.506], [0.0, 2.317, -4.506], [-6.02, -1.158, -2.048], [-2.007, 5.793, -2.048], [-4.013, 2.317, -2.048], [-8.027, 2.317, -2.048], [0.0, 2.317, -2.048], [-4.013, 0.0, -1.229], [0.0, 6.951, -1.229], [-2.007, 3.476, -1.229], [-6.02, 3.476, -1.229], [-8.027, 0.0, -1.229], [-4.013, 0.0, 1.229], [0.0, 6.951, 1.229], [-2.007, 3.476, 1.229], [-6.02, 3.476, 1.229], [-8.027, 0.0, 1.229], [-2.007, 1.158, 2.048], [-8.027, -2.317, 2.048], [0.0, 4.634, 2.048], [-4.013, 4.634, 2.048], [-6.02, 1.158, 2.048], [-2.007, 1.158, 4.506], [-8.027, -2.317, 4.506], [0.0, 4.634, 4.506], [-4.013, 4.634, 4.506], [-6.02, 1.158, 4.506], [0.0, 2.317, 5.325], [-6.02, -1.158, 5.325], [-8.027, 2.317, 5.325], [-2.007, 5.793, 5.325], [-4.013, 2.317, 5.325], [-8.028, 2.305, 7.781], [-4.022, 2.297, 7.781], [-6.024, -1.145, 7.784], [-10.018, -1.148, 7.794], [-2.035, 5.803, 7.8], [-6.022, 3.483, 8.562], [-10.036, 3.472, 8.592], [-2.019, 3.467, 8.592], [-8.015, 0.006, 8.662], [-4.039, 0.003, 8.682], [-6.03, 3.545, 10.997], [-10.043, 3.431, 11.038], [-2.034, 3.412, 11.04], [-8.067, 0.021, 11.139], [-4.018, 0.02, 11.173], [-8.028, -2.32, 11.965], [-4.026, 4.609, 11.991], [-6.062, 1.305, 12.02], [-0.091, 4.562, 12.027], [-1.955, 1.075, 12.071], [-5.982, -0.999, 14.054], [-9.395, 3.014, 14.25], [-2.473, 3.116, 14.278], [-5.934, 2.559, 14.74], [-9.296, -0.605, 14.984], [-2.637, -0.502, 15.025], [-7.603, 1.083, 16.738], [-0.938, 1.177, 16.985], [-4.235, 4.646, 17.041], [-4.326, 1.154, 17.508], [-7.592, -2.372, 17.588], [-0.857, 4.637, 17.625], [-2.635, -0.597, 19.764], [-9.251, -0.635, 19.843], [-5.932, 2.874, 19.83], [-5.943, -0.597, 19.818], [-2.626, 2.876, 19.788], [-9.252, 2.895, 19.872], [-7.576, -2.337, 22.214], [-4.261, 1.135, 22.172], [-0.948, 4.601, 22.132], [-4.262, 4.615, 22.174], [-0.903, 1.135, 22.154], [-7.619, 1.141, 22.198], [-5.914, -0.588, 24.554], [-2.591, 2.876, 24.529], [-9.321, 2.867, 24.474], [-5.88, 2.864, 24.582], [-2.59, -0.613, 24.512], [-9.299, -0.577, 24.502]]}, "structure_relaxed_in_r2scan": {"lattice_angstrom": [[0.0, 6.951, 0.0], [-10.033, -3.476, 0.0], [3.507, 2.249, 44.483]], "species": ["La", "La", "La", "Sn", "Sn", "Sn", "Sn", "Sn", "Sn", "La", "La", "La", "Ge", "Ge", "Ge", "Ge", "Ge", "Ge", "Ge", "Ge", "Ge", "Ge", "Ge", "Ge", "Ge", "Ge", "Ge", "Ge", "Ge", "Ge", "Ge", "Ge", "Ge", "Ge", "Ge", "Ge", "Ge", "Ge", "Ge", "Ge", "Ge", "Ge", "Ge", "Ge", "Ge", "Ge", "Ge", "Ge", "Ge", "Ge", "Ge", "Ge", "Ge", "Ge", "Ge", "Ge", "Ge", "Ge", "Ge", "Ge", "Ge", "Ge", "Ge", "Ge", "Ge", "Ge", "Ge", "Ge", "Ge", "Ge", "Ge", "Ge", "Ge", "Ge", "Ge", "Ge", "Ge", "Ge", "Ge", "Ge", "Ge", "Ge", "Ge", "Ge", "Ge", "Ge", "Ge", "Ge", "Ge", "Ge", "Ge", "Ge", "La", "La", "La", "Sn", "Sn", "Sn", "Sn", "Sn", "Sn", "La", "La", "La", "Sn", "Sn", "Sn", "Sn", "Sn", "Sn", "La", "La", "La", "Sn", "Sn", "Sn", "Sn", "Sn", "Sn", "Sn", "Sn", "Sn"], "cartesian_positions_angstrom": [[-1.12, 5.796, -17.585], [-4.437, 2.384, -17.556], [-7.738, -1.151, -17.492], [-7.777, 2.32, -16.972], [-1.053, 2.3, -16.962], [-4.445, -1.076, -16.709], [-9.43, 0.516, -14.991], [-2.72, 0.594, -14.978], [-6.096, 4.35, -14.756], [-9.519, -3.087, -14.247], [-2.686, 3.931, -14.232], [-6.047, 0.947, -14.05], [-0.068, 2.415, -12.041], [-1.954, 5.876, -11.999], [-6.006, -1.293, -11.987], [-8.015, 2.327, -11.983], [-4.044, 2.312, -11.952], [-8.045, -0.017, -11.13], [-3.998, -0.017, -11.101], [-10.022, -3.422, -11.041], [-2.023, 3.511, -11.034], [-6.025, 3.416, -10.987], [-8.019, 0.004, -8.646], [-4.036, 0.005, -8.624], [-2.027, 3.492, -8.579], [-10.028, 3.491, -8.584], [-6.032, 3.482, -8.55], [-10.026, 1.153, -7.803], [-2.024, 1.154, -7.799], [-6.029, 1.155, -7.784], [-8.03, -2.299, -7.778], [-4.027, 4.648, -7.776], [-8.027, -2.317, -5.325], [-4.013, 4.634, -5.325], [-6.02, 1.158, -5.325], [0.0, 4.634, -5.325], [-2.007, 1.158, -5.325], [-6.02, -1.158, -4.506], [-2.007, 5.793, -4.506], [-4.013, 2.317, -4.506], [-8.027, 2.317, -4.506], [0.0, 2.317, -4.506], [-6.02, -1.158, -2.048], [-2.007, 5.793, -2.048], [-4.013, 2.317, -2.048], [-8.027, 2.317, -2.048], [0.0, 2.317, -2.048], [-4.013, 0.0, -1.229], [0.0, 6.951, -1.229], [-2.007, 3.476, -1.229], [-6.02, 3.476, -1.229], [-8.027, 0.0, -1.229], [-4.013, 0.0, 1.229], [0.0, 6.951, 1.229], [-2.007, 3.476, 1.229], [-6.02, 3.476, 1.229], [-8.027, 0.0, 1.229], [-2.007, 1.158, 2.048], [-8.027, -2.317, 2.048], [0.0, 4.634, 2.048], [-4.013, 4.634, 2.048], [-6.02, 1.158, 2.048], [-2.007, 1.158, 4.506], [-8.027, -2.317, 4.506], [0.0, 4.634, 4.506], [-4.013, 4.634, 4.506], [-6.02, 1.158, 4.506], [0.0, 2.317, 5.325], [-6.02, -1.158, 5.325], [-8.027, 2.317, 5.325], [-2.007, 5.793, 5.325], [-4.013, 2.317, 5.325], [-8.012, 2.3, 7.773], [-4.01, 2.296, 7.775], [-6.009, -1.157, 7.78], [-10.015, -1.157, 7.796], [-2.014, 5.795, 7.8], [-6.007, 3.467, 8.546], [-10.012, 3.456, 8.574], [-2.01, 3.457, 8.58], [-8.004, -0.008, 8.62], [-4.019, -0.006, 8.643], [-6.014, 3.533, 10.98], [-10.015, 3.438, 11.026], [-2.016, 3.42, 11.035], [-8.041, 0.013, 11.093], [-3.992, 0.016, 11.124], [-7.994, -2.315, 11.941], [-4.024, 4.624, 11.974], [-6.032, 1.29, 11.975], [-0.049, 4.547, 11.991], [-1.937, 1.057, 12.033], [-5.997, -0.95, 14.036], [-9.362, 3.027, 14.219], [-2.529, 3.084, 14.235], [-5.951, 2.599, 14.732], [-9.328, -0.589, 14.949], [-2.616, -0.516, 14.967], [-7.601, 1.074, 16.682], [-0.958, 1.178, 16.943], [-4.265, 4.636, 16.955], [-4.306, 1.154, 17.463], [-7.607, -2.38, 17.53], [-0.888, 4.634, 17.559], [-2.654, -0.616, 19.772], [-9.284, -0.642, 19.83], [-5.967, 2.836, 19.806], [-5.945, -0.597, 19.797], [-2.648, 2.898, 19.797], [-9.26, 2.867, 19.859], [-7.584, -2.34, 22.254], [-4.265, 1.127, 22.23], [-0.947, 4.59, 22.205], [-4.266, 4.603, 22.226], [-0.904, 1.122, 22.202], [-7.628, 1.132, 22.258], [-5.894, -0.637, 24.657], [-2.598, 2.859, 24.66], [-9.316, 2.871, 24.598], [-5.884, 2.867, 24.685], [-2.573, -0.588, 24.652], [-9.285, -0.586, 24.629]]}}], "notes_on_the_results": {"notes": ["the search could add or remove atoms at the chemical potentials given, as if from a reservoir, and the interface energy includes what that gained; had the two crystals been their only source, with pure elements left over, the same cells would give 0.54 J/m², or less if those elements reacted in turn"]}, "run_times": ["structure search with the learned potential PET-MAD (122 atoms): 598 s on 16 vCPUs (AMD EPYC).", "r²SCAN relaxation in our DFT code (122 atoms): 147 s on 16 vCPUs (AMD EPYC).", "r²SCAN single point in our DFT code (122 atoms): 189 s on 60 vCPUs (AMD EPYC)."]}